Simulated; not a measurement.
{"formula": "Bi2MgSnO6", "space_group": "P2_1/c", "property": "Bader charges", "method": {"name": "r²SCAN, with Bader's analysis of the density", "program": "our DFT code", "known_error": "In our tests on over 100 crystals, our DFT code's and VASP's mean charges of an element differed by 0.01 e in the median, and by about 0.3 e at most, in perchlorates, where our DFT code's match a calculation with all the electrons."}, "notes": ["A Bader charge is not an oxidation state: in a salt it's usually smaller, and in an alloy it also counts how the atoms share the space.", "Our own script averages the atoms' charges, and gives any maximum of the density on a bond between two like atoms of a non-metal or metalloid to those atoms.", "The values leave out spin–orbit coupling.", "The remaining notes are on the crystal's structure and ground state.", "With spin–orbit coupling a gap in r²SCAN is usually too narrow, so it needn't be nearer the real one than the gap without."], "structure": {"cell": {"a": 5.509, "b": 5.831, "c": 9.649, "beta": 124.54}, "sites": [["Bi", "4e", 0.2411, 0.0447, 0.7501], ["Mg", "2a", 0, 0, 0], ["Sn", "2d", 0.5, 0, 0.5], ["O", "4e", 0.1373, 0.1877, 0.4504], ["O", "4e", 0.2681, 0.6962, 0.4483], ["O", "4e", 0.3621, 0.0341, 0.2512]], "relaxed_in": "r²SCAN", "starting_structure": "a calculated one from the Alexandria database"}, "values": {"mean_charges_e": {"Bi": 1.93, "Mg": 1.77, "Sn": 2.53, "O": -1.36}, "mean_basin_volumes_Å3": {"Bi": 17.0, "Mg": 4.7, "Sn": 9.7, "O": 13.2}}, "ground_state": {"method": "r²SCAN", "program": "our DFT code", "energy_above_hull_meV_per_atom": 41, "magnetic_order": "none"}, "notes_on_the_results": {"notes": ["The remaining notes are on the crystal's structure and ground state.", "Without spin–orbit coupling, a wide gap in r²SCAN of an oxide of Bi is typically within about 10% of the measured edge of absorption."]}, "run_times": {"this_property": ["Our DFT code, r²SCAN single point with Bader charges (20 atoms, 150 k-points): 17 s on 16 vCPUs (AMD EPYC)."]}}